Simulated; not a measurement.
{"formula": "Sr2InGa3", "space_group": "Cm", "property": "electric field gradients and quadrupole couplings", "method": {"name": "r²SCAN", "program": "dft", "known_error": "In our tests on 74 crystals, 83 quadrupole couplings of various elements lay typically 10% from the measured ones, and within 25% four times in five, though small ones can be far off."}, "notes": ["The gradients are for atoms at rest. Vzz is the tensor's principal value of largest size. A coupling is the size of eQVzz/h, for the isotope's tabulated quadrupole moment Q (Stone, IAEA, INDC(NDS)-0833, 2021). A site's number counts its element's sites in the structure's order.", "Spin–orbit coupling is left out, which can move the gradients at and beside In. In our tests it moved some heavy elements' by next to nothing, and Bi's in Bi₂Se₃ by over half."], "caution": "Some of these results are doubtful; see the notes after them.", "values": {"sites": {"Sr1": {"Vzz_1e21_V_per_m2": 2.91, "asymmetry": 0.0, "isotope": "87Sr", "quadrupole_coupling_size_MHz": 21.5, "highest_NQR_line_MHz": 3.58}, "Sr2": {"Vzz_1e21_V_per_m2": 2.01, "asymmetry": 0.07, "isotope": "87Sr", "quadrupole_coupling_size_MHz": 14.9, "highest_NQR_line_MHz": 2.48}, "In": {"Vzz_1e21_V_per_m2": -2.51, "asymmetry": 0.41, "isotope": "115In", "quadrupole_coupling_size_MHz": 46.8, "highest_NQR_line_MHz": 7.7}, "Ga1": {"Vzz_1e21_V_per_m2": -1.36, "asymmetry": 0.42, "Vzz_axis": "at 26° to its shortest bond (to Ga)", "isotope": "69Ga", "quadrupole_coupling_size_MHz": 5.64, "highest_NQR_line_MHz": 2.9}, "Ga2": {"Vzz_1e21_V_per_m2": -1.1, "asymmetry": 0.12, "Vzz_axis": "at 20° to its shortest bond (to Ga)", "isotope": "69Ga", "quadrupole_coupling_size_MHz": 4.55, "highest_NQR_line_MHz": 2.28}, "Ga3": {"Vzz_1e21_V_per_m2": -1.79, "asymmetry": 0.29, "Vzz_axis": "at 63° to its shortest bond (to Ga)", "isotope": "69Ga", "quadrupole_coupling_size_MHz": 7.41, "highest_NQR_line_MHz": 3.76}}}, "structure": {"cell": {"a": 11.148, "b": 4.825, "c": 7.869, "beta": 134.68}, "sites": [["Sr", "2a", 0, 0, 0], ["Sr", "2a", 0.0928, 0, 0.5905], ["In", "2a", 0.3872, 0, 0.5725], ["Ga", "2a", 0.387, 0, 0.1975], ["Ga", "2a", 0.6984, 0, 0.3804], ["Ga", "2a", 0.7173, 0, 0.0438]], "relaxed_in": "r²SCAN", "starting_structure": "a calculated one from the Alexandria database"}, "ground_state": {"method": "r²SCAN", "program": "dft", "energy_above_hull_meV_per_atom": 61, "magnetic_order": "none"}, "notes_on_the_results": {"notes": ["At Ga2, a coarser mesh of k-points changes the gradient by 5%.", "By Löwdin's projections, Ga1's p orbital along the axis of Vzz holds 0.75 electrons, and the two across it 0.72 each on average; Ga2's p orbital along the axis of Vzz holds 0.75 electrons, and the two across it 0.73 each on average; Ga3's p orbital along the axis of Vzz holds 0.75 electrons, and the two across it 0.69 each on average. These counts move charge from anions to cations, so they compare only between sites with like neighbours, and to about 0.03 electron. In our tests an imbalance of under 0.2 electron followed the gradient poorly.", "At Sr1, Sr2 and In, a coarser mesh of k-points may change the gradient by up to a quarter, or by 0.04 × 10²¹ V/m² where it is small."]}, "run_times": {"this_property": ["r²SCAN single point with electric field gradients, 2 runs (6 atoms): 22 s (1,296 k-points) and 43 s (2,916 k-points) on 16 vCPUs.", "r²SCAN single point (6 atoms, 640 k-points): 57 s on 4 vCPUs (AMD EPYC).", "Together these used 21 vCPU-minutes."]}}